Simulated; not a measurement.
{"formula": "ScTaO4", "space_group": "P2/c", "property": "point defect", "of": {"defect": "interstitial H"}, "method": {"name": "HSE06 supercell at one k-point, with the atoms relaxed from where r²SCAN left them after a search in PBEsol, and corrected for its size, with r²SCAN's changes of energy in a larger supercell of 240 atoms", "program": "VASP 6.6.1, with our DFT code for the band gap and the permittivities, and pydefect 0.10.1 for the correction", "known_error": "Hydrogen's levels were 0.09 eV from measured ones on average in eight semiconductors, though in wide gaps it came out deep where a shallow state is also seen; those tests had no larger supercell and no relaxation in the hybrid."}, "notes": ["Charges from +1 to −3 were calculated, in a supercell of 96 atoms whose images lie 11.2 Å apart. There, at one mean-value k-point, away from Γ, VASP relaxed 27 defect structures with PBEsol, and then, with r²SCAN, the best at each charge that the defect held. A relaxation stops, often at its first step in the second functional, once it is predicted to gain under 4 meV more in the first or 8 meV in the second, and that gain is counted. One that runs out of steps may have up to 50 meV left. The size correction (after Kumagai and Oba) uses a static permittivity of 19 to 28 by axis.", "The study in r²SCAN has these doubts. A charge more negative than −1 would be unusual for this defect, and isn't counted. Its last electrons may be trapped on the host's atoms beside it. Whether a charge more negative than −1 is stable isn't known, since that turns on an energy that this method can't give. The hybrid started only from its structures, so a level beside a charge of −3 isn't settled here either.", "Only its likeliest places were calculated, so a lower one may have been missed. Only the nearest neighbours are listed, so longer bonds may be left out.", "In such a compound of Ta, HSE06's gap may be too wide as well as too narrow, and the levels' depths err with it.", "The remaining notes are on the crystal's structure and ground state.", "In a wide-gap oxide of Ti, V, Nb, Ta, Mo or W, the gap in r²SCAN is typically 0 to 15% below the measured edge of absorption, by our tests."], "caution": "Some of these results are doubtful; see the notes after them.", "values": {"host_band_gap_eV": 5.82, "stable_charges": [1, -1], "further_charges_may_be_stable": true, "transition_levels": [{"charges": "+1/-1", "above_valence_band_eV": 4.8, "below_conduction_band_eV": 1.02}]}, "structure": {"cell": {"a": 4.806, "b": 5.69, "c": 5.111, "beta": 91.41}, "sites": [["Sc", "2e", 0, 0.177, 0.25], ["Ta", "2f", 0.5, 0.6777, 0.25], ["O", "4g", 0.2358, 0.1159, 0.5944], ["O", "4g", 0.2824, 0.3932, 0.0646]], "relaxed_in": "r²SCAN", "starting_structure": "a calculated one from the Materials Project"}, "ground_state": {"method": "r²SCAN", "program": "our DFT code", "energy_above_hull_meV_per_atom": 0, "magnetic_order": "none"}, "notes_on_the_results": {"notes": ["VASP then relaxed the perfect cell and six of the defect's structures in HSE06, on the same lattice. The perfect cell's atoms moved by up to 0.01 Å, which gained 0.06 eV, and the defect's structures were given the same moves beforehand. The valence-band top is the perfect cell's highest level, moved by r²SCAN's step from its k-point to the true top. The gap of 5.82 eV is HSE06's by our DFT code on r²SCAN's structure, plus the 0.02 eV by which relaxing widened it at the cell's k-point. These values leave out spin–orbit coupling, which hardly changes the ground state's gap.", "With r²SCAN, VASP also relaxed the states that are stable or nearly so in a larger supercell, of 240 atoms whose images lie 15.4 Å apart, and corrected them likewise. That changed their energies by −0.02 eV at +1, +0.01 eV at 0, −0.02 eV at −1, +0.05 eV at −2 and +0.07 eV at −3. HSE06 wasn't run in that cell, and its energies at those charges are given the same changes.", "As the Fermi level rises through the gap, the defect's charge seems to go from +1 to −1, then −3. (+1/−1) lies 4.80 eV above the valence-band top and 1.02 eV below the conduction-band bottom. It takes more than one electron at once (negative U), and there the charge 0 lies 0.31 eV higher. (−1/−3) isn't settled, and came out 5.16 eV above the valence-band top and 0.67 eV below the conduction-band bottom. It takes more than one electron at once (negative U), and there the charge −2 lies 0.23 eV higher.", "Counting from the valence-band top, the study from r²SCAN's energies, in HSE06's gap of 5.80 eV on r²SCAN's structure, has (+1/−1) at 4.65 eV; (−1/−3) at 5.04 eV. Not all of that study's levels are settled.", "At a charge of +1, it has 1 O at 1.01 Å. At a charge of −1, it has 1 Ta at 1.79 Å, 1 Sc at 2.00 Å and 3 O at 2.01 to 2.18 Å. At a charge of −3, it has 2 Ta at 1.83 to 2.14 Å, 3 O at 2.07 to 2.23 Å and 1 Sc at 2.18 Å.", "The defect's own relaxation in HSE06 gained 0.02 eV at +1, 0.03 eV at 0, 0.01 eV at −1, 0.03 eV at −2 and 0.04 eV at −3.", "From H₂ gas at 1000 K and 1 bar, whatever else that would form, H⁺ costs −2.48 eV with the Fermi level at the valence-band top.", "The following capture's numbers are only for information, and aren't settled, since one of its two states isn't counted as stable. At a charge of −1 the defect can capture a hole from the valence-band top, which frees 4.49 eV. The atoms then rearrange, by 7.1 amu^½ Å in mass-weighted distance, and give 3.04 eV to phonons, so the emission peaks at 1.45 eV. Of that relaxation, 0.32 eV is the correction for the cell's size, mostly for the ions' polarisation beyond it. The motion and its forces are only those within the cell. An atom moves by 1.5 Å or more, so that distance is too long if a like site lies nearer. By the forces that set off that motion, the phonons' mean energy is 49 meV, and so the Huang–Rhys factor is 62. That makes the band 0.91 eV wide at half its height in the cold, and 1.06 eV at 300 K. The two states' parabolas cross 0.17 eV up, which is the classical barrier to capture without light. Any error in HSE06's gap passes into these energies. This capture is at the level (0/−1), 4.49 eV above the valence-band top and 1.33 eV below the conduction-band bottom. That isn't among the levels above, since the state at a charge of 0 misses being stable by 0.31 eV where it comes nearest. In that state, with one unpaired electron and 79% of the atoms' spin on two Ta, it has 1 O at 0.99 Å.", "The remaining notes are on the crystal's structure and ground state.", "Learned potentials relaxed some other structures of this formula and put them higher, and DFT didn't calculate them, so one may still be lower."]}, "run_times": {"this_property": ["Our DFT code, r²SCAN single point (12 atoms, 72 k-points): 14 s on 4 vCPUs (AMD EPYC 7R43).", "Our DFT code, HSE06 single point with band energies (12 atoms, 40 k-points, bands at 13 k-points): 68 s on 16 vCPUs (AMD EPYC).", "Our DFT code, r²SCAN single point with band energies (12 atoms, 144 k-points, bands at 4 k-points): 10 s on 4 vCPUs (AMD EPYC).", "Our DFT code, r²SCAN DFPT Γ-point phonons, permittivity and Born charges with their ground state (12 atoms, 72 k-points, further k-points of its own for the field's response): 18 s on 16 vCPUs (AMD EPYC).", "pydefect, finite-size charge corrections, 44 runs: 2 to 8 s each on 4 vCPUs, summing to 2.1 min.", "Its runs, timed or not, include those on the perfect crystal, and the semilocal search for the defect's structures."]}}